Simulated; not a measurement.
{"formula": "BaAuSnGe2", "space_group": "I4mm", "property": "Mössbauer parameters", "of": {"nucleus": "197Au"}, "method": {"name": "r²SCAN", "program": "dft", "known_error": "Those of linear gold(I) were 11 to 38% too small, and those of square-planar gold(III) up to 1.9 mm/s off, most of all where the measured one is near zero."}, "notes": ["Spin–orbit coupling is left out, which can move the gradients at and beside Au and Sn. In our tests it moved some heavy elements' by next to nothing, and Bi's in Bi₂Se₃ by over half.", "The line was fitted to shifts from −1.47 to +2.45 mm/s, so one outside that range may be further off."], "structure": {"cell": {"a": 4.828, "c": 10.641}, "sites": [["Ba", "2a", 0, 0, 0], ["Au", "2a", 0, 0, 0.3533], ["Sn", "2a", 0, 0, 0.6146], ["Ge", "4b", 0, 0.5, 0.2534]], "relaxed_in": "r²SCAN", "starting_structure": "a calculated one from the Open Quantum Materials Database"}, "values": {"sites": {"Au": {"isomer_shift_mm_per_s": null, "quadrupole_splitting_mm_per_s": -0.05}}}, "ground_state": {"method": "r²SCAN", "program": "dft", "energy_above_hull_meV_per_atom": 37, "magnetic_order": "none"}, "notes_on_the_results": {"notes": ["The parameters are for atoms at rest. Velocities are for the γ ray of 77.3 keV. The splitting has the sign of eQVzz, for the ground level's tabulated quadrupole moment Q of +547 mb (Stone, IAEA, INDC(NDS)-0833, 2021).", "At Au the isomer shift comes out as +2.63 mm/s.", "At Au, a coarser mesh of k-points changes the quadrupole splitting by 0.03 mm/s.", "So its gradient, in 10²¹ V/m², isn't given as a value: Vzz = −0.48 along c (towards a neighbouring Sn) and η = 0.", "By Löwdin's projections in the DFT code, Au's d orbitals hold 9.55 electrons, and dxy + dx²−y² − (dxz + dyz)/2 − dz² is −0.06, with z along the axis of Vzz. These counts move charge from anions to cations, so they compare only between sites with like neighbours, and to about 0.03 electron. A positive imbalance makes Vzz more positive, but uneven p orbitals, which aren't counted, often outweigh it.", "The isomer shift is against a source in Pt, from the density at the nucleus by a straight line that is fitted to the measured shifts of 12 sites. It misses those by nearly a fifth of their range, so the shift isn't given as a value."]}, "run_times": {"this_property": ["r²SCAN single point with electric field gradients (5 atoms, 3,200 k-points): 2.2 min on 4 vCPUs (Intel Xeon).", "r²SCAN single point with electric field gradients on a coarser k-mesh as a check (5 atoms, 1,600 k-points): 69 s on 4 vCPUs (Intel Xeon).", "r²SCAN single point (5 atoms, 800 k-points): 24 s on 4 vCPUs (AMD EPYC).", "Together these used 15 vCPU-minutes."]}}